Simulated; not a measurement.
{"formula": "GeS2", "space_group": "I-42d", "property": "Seebeck coefficient against doping and temperature", "of": {"carriers": "holes"}, "method": {"name": "Boltzmann equation at a constant relaxation time, on r²SCAN's bands with spin–orbit coupling", "program": "The DFT code and BoltzTraP2 26.3.1"}, "notes": ["BoltzTraP2 interpolated the bands from 183 k-points that symmetry leaves distinct, and misses further points near the edges by about 1 meV.", "Each mass is that of one parabolic band with as many holes and the same conductivity or Seebeck coefficient.", "The values without an axis are for grains of all orientations side by side.", "While one sign of carrier conducts, the coefficient depends on how the relaxation time changes with energy, and not on its length. The second set of values has scattering in proportion to the density of states, which in doped crystals missed measurements by more, nearly always falling short, and sometimes had the wrong sign.", "Doping only moves the Fermi level in the static crystal's bands, which is crude at 10²¹ per cm³. Phonon drag and polarons are left out, and whether the crystal can be so doped or so heated isn't calculated.", "The remaining notes are on the crystal's structure and ground state.", "The measured crystal that matches it was made under high pressure, and may be only metastable at normal pressure.", "A real form can lie above another if it is made at high pressure or temperature. DFT can also misrank two forms, as r²SCAN puts rutile above anatase, and hcp Co above bcc.", "The gap in r²SCAN is typically 20 to 30% too narrow, by our tests."], "caution": "Some of these results are doubtful; see the notes after them.", "structure": {"cell": {"a": 5.676, "c": 9.018}, "sites": [["Ge", "4a", 0, 0, 0], ["S", "8d", 0.2283, 0.25, 0.125]], "relaxed_in": "r²SCAN", "starting_structure": "a measured one from the Crystallography Open Database"}, "values": {"net_doping_per_cm3": [1e+18, 1e+19, 1e+20, 1e+21], "seebeck_coefficient_microvolt_per_K": {"300 K": [648, 453, 278, 143], "600 K": [784, 586, 390, 203], "900 K": [825, 627, 429, 232]}, "seebeck_coefficient_with_scattering_by_density_of_states_microvolt_per_K": {"300 K": [463, 268, 99, 26], "600 K": [639, 441, 249, 97], "900 K": [728, 530, 334, 157]}, "seebeck_coefficient_by_axis_microvolt_per_K": {"a": {"300 K": [671, 475, 295, 150], "600 K": [793, 595, 398, 208], "900 K": [830, 631, 433, 236]}, "c": {"300 K": [609, 415, 245, 126], "600 K": [764, 566, 370, 189], "900 K": [814, 615, 417, 223]}}, "conductivity_over_relaxation_time_1e18_per_ohm_m_s": {"300 K": [0.02, 0.2, 1.9, 14], "600 K": [0.012, 0.12, 1.2, 11], "900 K": [0.009, 0.09, 0.9, 8.3]}, "conductivity_over_relaxation_time_by_axis_1e18_per_ohm_m_s": {"a": {"300 K": [0.019, 0.19, 1.8, 15], "600 K": [0.013, 0.13, 1.3, 12], "900 K": [0.0098, 0.098, 0.97, 9.1]}, "c": {"300 K": [0.023, 0.23, 2.0, 13], "600 K": [0.011, 0.11, 1.1, 9.0], "900 K": [0.0075, 0.075, 0.74, 6.7]}}, "fermi_level_below_the_valence_band_top_eV": {"300 K": [-0.11, -0.05, 0.02, 0.1], "600 K": [-0.32, -0.2, -0.08, 0.05], "900 K": [-0.56, -0.38, -0.2, -0.01]}, "conductivity_mass_in_electron_masses": {"300 K": [1.4, 1.4, 1.5, 1.9], "600 K": [2.3, 2.3, 2.3, 2.6], "900 K": [3.1, 3.1, 3.1, 3.4]}, "seebeck_mass_in_electron_masses": {"300 K": [3.3, 3.4, 4.0, 5.7], "600 K": [4.8, 4.8, 4.8, 4.9], "900 K": [4.3, 4.4, 4.3, 4.2]}, "highest_power_factor_over_relaxation_time_1e10_W_per_m_K2_s": {"300 K": 30, "600 K": 44, "900 K": 45}, "doping_at_that_power_factor_per_cm3": {"300 K": 1e+21, "600 K": 1e+21, "900 K": 1e+21}, "seebeck_coefficient_at_that_power_factor_microvolt_per_K": {"300 K": 143, "600 K": 203, "900 K": 232}, "gap_of_these_bands_eV": 2.96}, "ground_state": {"method": "r²SCAN", "program": "dft", "energy_above_hull_meV_per_atom": 7, "magnetic_order": "none"}, "notes_on_the_results": {"notes": ["The bands have a gap of 2.96 eV, against a gap of 2.96 eV without spin–orbit coupling.", "Within 0.3 eV of their top, the valence bands have maxima at Γ (one valley), at a point near k = (0.62, 0, 0) (4 valleys, 0.04 eV lower) and at the zone-boundary point k = (0.5, 0.5, 0) (2 valleys, 0.23 eV lower). Here k is in the reciprocal axes of the conventional cell. Valleys with a barrier of under 15 meV between them count as one.", "The highest power factor is sought among the dopings of 10¹⁷ to 10²¹ per cm³ that give the coefficient the carriers' own sign, and leave the Fermi level within 0.5 eV of the gap. At 300, 600 and 900 K it is still rising at one of those limits.", "The remaining notes are on the crystal's structure and ground state.", "Its volume ends 6% larger than in the measured structure from which it began, which is beyond the usual error.", "The crystal lies 7 meV per atom above another structure of this formula, a measured one (COD 2106673) in space group P2_1/c, whose strongest bonds, judged by their lengths, form layers."], "on_the_method": {"known_error": "In our only tests with gaps over 1 eV in r²SCAN, on three oxides and TiCoSb, whose gaps reach 2.2 eV, it fell short of all 14 measured coefficients, typically by a third."}}, "run_times": {"this_property": ["r²SCAN+SOC single point with band energies (6 atoms, 75 k-points, bands at 30 k-points): 23 s on 4 vCPUs (Intel Xeon).", "r²SCAN+SOC single point with band energies, 2 runs (6 atoms, 75 k-points): 11 s (bands at 120 k-points) and 11 s (bands at 69 k-points) on 16 vCPUs (AMD EPYC).", "BoltzTraP2, band interpolation and Boltzmann transport (6 atoms, 16 bands, 183 irreducible k-points): 8 s on 4 vCPUs (AMD EPYC).", "BoltzTraP2, band interpolation and search for valleys (6 atoms, 16 bands, 183 irreducible k-points): 3 s on 4 vCPUs (AMD EPYC).", "Together these used 8.1 vCPU-minutes."]}}